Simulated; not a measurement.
{"formula": "Ba3Sc2NpO9", "space_group": "P-3m1", "property": "magnetic ground state among collinear orders", "method": {"name": "r²SCAN", "program": "dft", "known_error": "On compounds of Ce, Yb and the actinides in our tests, it told rightly whether a magnet has a net moment or is an antiferromagnet in 29 of 41, and gave moments to 30 of 43 that have no magnetic order."}, "notes": ["The moments are spins alone, and a site's is that within a sphere whose radius is about 0.4 of its atom's shortest bond.", "A label such as O2 counts that element's sites, in the structure's order.", "The values with spin–orbit coupling rest on a further run, with no atom moved and the spins started along c. All the others leave it out. A small change in an actinide's spin doesn't show that the coupling matters little.", "A partly filled 5f shell has several states in r²SCAN, and a calculation can end in one that is up to 0.1 eV per atom above the lowest, with another gap and another ranking of the magnetic orders.", "The moments on neptunium are the spins alone, without the orbital moment, which opposes the spin and is usually as large or larger. The real moments on neptunium, and their order, may be quite different, or they may vanish.", "r²SCAN puts the filled 5f levels of neptunium too high and the empty ones too low, so the real gap may be much wider than r²SCAN's, as it was by 1.5 to 2 eV in our tests of three dioxides.", "With spin–orbit coupling a gap in r²SCAN is usually too narrow, so it needn't be nearer the real one than the gap without."], "caution": "Some of these results are doubtful; see the notes after them.", "values": {"magnetic_order": "ferromagnetic", "kind_of_order_is_decided_in_this_method": false, "net_moment_μB_per_formula_unit": 1.0, "magnetisation_T": 0.052, "site_moments_μB": {"Np": 1.0, "O2": -0.04}, "with_spin_orbit": {"sizes_of_spin_moments_μB": {"Np": 0.94}, "net_spin_moment_μB_per_formula_unit": 0.95}, "without_it_on_the_same_k_points": {"sizes_of_spin_moments_μB": {"Np": 1.0}, "net_spin_moment_μB_per_formula_unit": 1.0}, "list_of_orders": [{"order": "spins opposed in none of the Np–Np pairs at 5.93 Å and all at 7.31 Å", "energy_meV_per_magnetic_atom": -0.1}, {"order": "spins opposed in 2/3 of the Np–Np pairs at 5.93 Å and all at 7.31 Å", "energy_meV_per_magnetic_atom": 0.0}, {"order": "parallel spins", "energy_meV_per_magnetic_atom": 0}, {"order": "spins opposed in 2/3 of the Np–Np pairs at 5.93 Å and none at 7.31 Å", "energy_meV_per_magnetic_atom": 0.2}]}, "structure": {"cell": {"a": 5.929, "c": 7.306}, "sites": [["Ba", "1a", 0, 0, 0], ["Ba", "2d", "1/3", "2/3", 0.3177], ["Sc", "2d", "1/3", "2/3", 0.8489], ["Np", "1b", 0, 0, 0.5], ["O", "3e", 0.5, 0, 0], ["O", "6i", 0.1641, 0.8359, 0.6629]], "relaxed_in": "r²SCAN", "starting_structure": "a calculated one from the Alexandria database"}, "ground_state": {"method": "r²SCAN", "program": "dft", "energy_above_hull_meV_per_atom": 0}, "notes_on_the_results": {"notes": ["By their coarse meshes of k-points, the list's energies can be several meV off.", "The lowest orders that were compared lie within 1 meV per magnetic atom of each other, so in this method the crystal would order only below about 10 K, if at all, unless other pairs of spins couple more strongly.", "The magnetic order is undecided, since the lowest states are too close to rank with confidence. One of them has opposed spins and no net moment, and the values are for another.", "No state is clearly lower than this one, of those found from five collinear starts. The list's distances and energies, per Np, are from rougher runs with fewer k-points, on the structure relaxed from parallel spins. With the full k-points, and relaxed only where that promised a gain, the best other state lies 0.1 meV per Np lower. That is so slight that parallel spins are shown by convention. The list leaves out the state without moments, which lies at +648."]}}